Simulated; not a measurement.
{"formula": "Y3Co2", "space_group": "Pnnm", "property": "a calculation that gave no result", "of": {"calculation": "magnetocrystalline anisotropy", "settings": {"functional": "r2SCAN", "self-consistent": false}}, "method": {"name": "magnetocrystalline anisotropy, for the crystal as relaxed in r²SCAN", "program": "dft"}, "notes": ["The remaining notes are on the crystal's structure and ground state.", "r²SCAN puts the magnetic metals Cr, Fe and Co too low in energy beside many of their compounds, so one that has been made can seem unstable, most of all where that element is among its competing phases.", "r²SCAN can give a metal moments that are too large, or that the real one lacks, and can choose the wrong order."], "caution": "The crystal's structure or ground state is in some doubt; see the notes after the results.", "structure": {"cell": {"a": 9.495, "b": 12.102, "c": 4.039}, "sites": [["Y", "4g", 0.0685, 0.1387, 0], ["Y", "4g", 0.1302, 0.6149, 0], ["Y", "4g", 0.3088, 0.8777, 0], ["Co", "4g", 0.3483, 0.2779, 0], ["Co", "4g", 0.3911, 0.4619, 0]], "relaxed_in": "r²SCAN", "starting_structure": "a measured one from the Crystallography Open Database"}, "ground_state": {"method": "r²SCAN", "program": "dft", "energy_above_hull_meV_per_atom": 51, "magnetic_order": "ferrimagnetic", "kind_of_order_is_decided_in_this_method": false}, "notes_on_the_results": {"notes": ["The anisotropy is not settled, since the spins' response to spin–orbit coupling comes out unstable. An unstable response may be the method's fault, or the calculated collinear order may be no minimum.", "The remaining notes are on the crystal's structure and ground state.", "The magnetic order is undecided, since the lowest states are too close to rank with confidence.", "In its magnetic order, a distortion shifts atoms by up to 0.04 Å, which is averaged out in the structure that is given."]}, "run_times": {"this_calculation": ["r²SCAN single point with force-theorem magnetic anisotropy, stopped by an error, 2 runs (40 atoms, 54 k-points, spin-polarised): 12 to 13 min each on 16 vCPUs (AMD EPYC).", "r²SCAN single point with force-theorem magnetic anisotropy, stopped by an error (40 atoms, 54 k-points, spin-polarised): 22 min on 32 vCPUs (AMD EPYC).", "Together these used 18 vCPU-hours."]}}